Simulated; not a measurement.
{"formula": "In3PO4", "space_group": "P6_3", "property": "point defect", "of": {"defect": "interstitial O"}, "method": {"name": "r²SCAN supercell at one k-point, searched from several starting structures in PBEsol, corrected for its size, and set against HSE06's band edges", "program": "VASP 6.6.1, with our DFT code for the band edges and the permittivity, and pydefect 0.10.1 for the correction"}, "notes": ["Charges from 0 to −2 were calculated, in a supercell of 48 atoms whose images lie 9.6 Å apart. There, at one mean-value k-point, away from Γ, VASP relaxed nine defect structures with PBEsol, and then, with r²SCAN, the best at each charge that the defect held. A relaxation stops, often at its first step in the second functional, once it is predicted to gain under 4 meV more in the first or 8 meV in the second, and that gain is counted. One that runs out of steps may have up to 50 meV left. The size correction (after Kumagai and Oba) uses a static permittivity of 19.4 to 19.8 by axis.", "The remaining notes are on the crystal's structure and ground state.", "The gap of an oxide of Zn, Cd, In or tetravalent Sn in r²SCAN is often half the real one."], "caution": "Some of these results are doubtful; see the notes after them.", "values": {"host_band_gap_eV": 1.18, "stable_charges": [0, -1, -2], "further_charges_may_be_stable": true, "transition_levels": [{"charges": "0/-1", "above_valence_band_eV": 0.53, "below_conduction_band_eV": 0.65}, {"charges": "-1/-2", "above_valence_band_eV": 0.59, "below_conduction_band_eV": 0.6}], "formation_energy_with_fermi_level_at_valence_band_top_eV": {"0": 1.61, "-1": 2.14, "-2": 2.73}, "formation_energy_with_fermi_level_in_mid_gap_eV": 1.55, "growth_for_these_energies": {"favours_the_defect": "most", "chemical_potentials_from_elements_at_0_K_eV": {"O": -3.19}, "in_equilibrium_with": ["the phases into which the crystal would decompose, in its place", "elemental In", "solid In₃(PO₄)₂ from the Materials Project", "solid In₂O(PO₄) from the Materials Project"]}, "opposite_growth": {"chemical_potentials_from_elements_at_0_K_eV": {"O": -3.21}, "in_equilibrium_with": ["the phases into which the crystal would decompose, in its place", "elemental In", "solid In₃(PO₄)₂ from the Materials Project", "solid InP from the Materials Project"], "adds_to_formation_energy_eV": 0.02}, "unpaired_electrons": {"0": 0, "-1": 1, "-2": 0}, "capture_of_a_carrier": {"charge_before": -1, "captures": "electron", "zero_phonon_line_eV": 0.6, "relaxation_energy_eV": 0.46, "mean_phonon_energy_meV": 37, "huang_rhys_factor": null, "classical_barrier_to_nonradiative_capture_eV": 0.01, "emission_peak_if_radiative_eV": null, "emission_width_at_300_K_eV": null}}, "structure": {"cell": {"a": 8.324, "c": 4.835}, "sites": [["In", "6c", 0.0871, 0.351, 0], ["P", "2b", "1/3", "2/3", 0.5107], ["O", "2b", "1/3", "2/3", 0.1896], ["O", "6c", 0.1319, 0.5513, 0.6177]], "relaxed_in": "r²SCAN", "starting_structure": "a calculated one, made by putting other elements into a structure from the Materials Project or the Crystallography Open Database and relaxing it with the learned potential PET-OMat"}, "ground_state": {"method": "r²SCAN", "program": "our DFT code", "energy_above_hull_meV_per_atom": 51, "magnetic_order": "none"}, "notes_on_the_results": {"notes": ["Aligned by the mean electrostatic potential, HSE06's valence-band top lies 0.13 eV below r²SCAN's, and its conduction-band bottom 0.12 eV above r²SCAN's, whose gap is 0.93 eV with the supercell's settings. Unless it is said below, a deep level stays put while those edges move, so its depth changes by that edge's shift.", "At a charge of −2, it has 4 In at 2.16 to 2.48 Å, and one In atom has moved 1.5 Å off its site. At a charge of −1, with one unpaired electron and 43% of the atoms' spin on one In and one O, it has 3 In at 2.08 to 2.16 Å, and one In atom has moved 1.2 Å off its site. At a charge of 0, it has 3 In at 2.02 to 2.25 Å, and 2 In atoms have moved 0.7 to 0.8 Å off their sites.", "These energies put the crystal 51 meV per atom above its competing phases of other formulas, so it is taken as level with them, which narrows the chemical potentials' range or fixes them. From its element at 0 K, whatever else that would form, it costs 3.19 eV less.", "At a charge of −1 the defect can capture an electron from the conduction-band bottom, which frees 0.60 eV. The atoms then move, by 9.1 amu^½ Å in mass-weighted distance, and give 0.46 eV to phonons, so the emission peaks at 0.13 eV. Of that relaxation, 0.25 eV is the correction for the cell's size, mostly for the ions' polarisation beyond it. The motion and its forces are only those within the cell. By the forces that set off that motion, the phonons' mean energy is 37 meV, and so the Huang–Rhys factor is 12. That makes the band 0.31 eV wide at half its height in the cold, and 0.39 eV at 300 K. The two states' parabolas cross 0.01 eV up, which is the classical barrier to capture without light. Any error in HSE06's gap passes into these energies. Stiff modes rule the phonons' mean energy, and far softer ones the atoms' motion, so that Huang–Rhys factor can't be trusted. By these energies so much of what the capture frees goes to phonons that it would hardly give light, so its peak and width are only for information. In our tests in GaN, this method's emission peaks were 0.15 to 0.9 eV too low.", "No run was made at a positive charge, since the search stops where PBEsol shows no level of the defect's own for more holes, so such a state isn't ruled out.", "O₂ is taken as no richer than at 1000 K and 1 bar, and all else is at 0 K. No growth is in equilibrium with so unstable a crystal. Its own atoms' chemical potentials are on average 0.05 eV higher than those that are used, and one element's may be many times that, which would shift the formation energies, but not the levels.", "The charge −1 is stable by only 0.03 eV, which is within this method's error, so it may not be stable at all. Each charge's spin was chosen at a k-point that splits degenerate levels, and in PBEsol unless another came close there, so a higher one may be the true one. Only its likeliest places were calculated, so a lower one may have been missed. Only the nearest neighbours are listed, so longer bonds may be left out."], "on_the_method": {"known_error": "This sort of defect wasn't checked systematically, but donors' levels deeper than 0.1 eV were 0.4 eV from measured ones on average, and anion vacancies' 0.6 eV; formation energies were 0.5 eV off for Schottky and Frenkel pairs, nearly all in halides, and a like calculation of neutral oxygen vacancies was 0.8 eV off."}}, "run_times": {"this_property": ["Our DFT code, r²SCAN single point (16 atoms, 45 k-points): 10 s on 4 vCPUs (Intel Xeon).", "Our DFT code, HSE06 single point with band energies (16 atoms, 96 k-points, bands at 4 k-points): 3.0 min on 16 vCPUs (AMD EPYC).", "Our DFT code, r²SCAN single point with band energies (16 atoms, 96 k-points, bands at 4 k-points): 21 s on 4 vCPUs (AMD EPYC).", "Our DFT code, r²SCAN DFPT Γ-point phonons, permittivity and Born charges with their ground state (16 atoms, 96 k-points, further k-points of its own for the field's response): 85 s on 16 vCPUs (AMD EPYC).", "pydefect, finite-size charge corrections, 11 runs: 2 to 3 s each on 4 vCPUs, summing to 27 s.", "Its runs, timed or not, include those on the perfect crystal, and any on an element, but not those behind its hull of competing phases."]}}